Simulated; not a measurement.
{"formula": "Hf2ZrCoIr2Al3", "space_group": "Amm2", "property": "Mössbauer parameters", "of": {"nucleus": "193Ir"}, "method": {"name": "r²SCAN", "program": "dft", "known_error": "These runs use the DFT code's usual PAW data, as the ground state did."}, "notes": ["The hyperfine field rests on the calculated magnetic order, leaves out its orbital and dipolar parts, which can be as large, and isn't given as a value. It has hardly been tested at this nucleus, and may be several times off.", "Spin–orbit coupling is left out, which can move the gradients at and beside Hf and Ir. In our tests it moved some heavy elements' by next to nothing, and Bi's in Bi₂Se₃ by over half.", "The gradients are those of the magnetic state, whose order, uneven filling of the orbitals or slight distortion can give a site a gradient or an asymmetry that the structure's symmetry forbids.", "The remaining notes are on the crystal's structure and ground state.", "r²SCAN puts the magnetic metals Cr, Fe and Co too low in energy beside many of their compounds, so one that has been made can seem unstable, most of all where that element is among its competing phases.", "r²SCAN can give a metal moments that are too large, or that the real one lacks, and can choose the wrong order."], "structure": {"cell": {"a": 3.285, "b": 12.552, "c": 7.215}, "sites": [["Hf", "4d", 0, 0.1975, 0], ["Zr", "2a", 0, 0, 0.406], ["Co", "2a", 0, 0, 0.8021], ["Ir", "4e", 0.5, 0.1679, 0.3017], ["Al", "2b", 0.5, 0, 0.0566], ["Al", "4e", 0.5, 0.1282, 0.6756]], "relaxed_in": "r²SCAN", "starting_structure": "a calculated one from the Open Quantum Materials Database"}, "values": {"sites": {"Ir": {"isomer_shift_mm_per_s": 1.69, "quadrupole_splitting_mm_per_s": 6.63, "Vzz_1e21_V_per_m2": 43.0, "asymmetry": 0.04, "Vzz_axis": "along a", "contact_hyperfine_field_T": null}}}, "ground_state": {"method": "r²SCAN", "program": "dft", "energy_above_hull_meV_per_atom": 37, "magnetic_order": "ferromagnetic"}, "notes_on_the_results": {"notes": ["The parameters are for atoms at rest. Velocities are for the γ ray of 73 keV. The splitting has the sign of eQVzz, for the ground level's tabulated quadrupole moment Q of +751 mb (Stone, IAEA, INDC(NDS)-0833, 2021).", "At Ir the calculation gives a contact hyperfine field of −10.1 T, counted as positive along the crystal's net spin moment.", "By Löwdin's projections in the DFT code, Ir's d orbitals hold 7.99 electrons, and dxy + dx²−y² − (dxz + dyz)/2 − dz² is +0.06, with z along the axis of Vzz. These counts move charge from anions to cations, so they compare only between sites with like neighbours, and to about 0.03 electron. A positive imbalance makes Vzz more positive, but uneven p orbitals, which aren't counted, often outweigh it.", "The isomer shift is against Ir metal, from the density at the nucleus by a straight line that is fitted to the measured shifts of 7 sites. So few sites make the known error itself unsure, and five of them are complex ions, which we calculated in salts of our own choice."]}, "run_times": {"this_property": ["r²SCAN single point with electric field gradients (9 atoms, 2,688 k-points, spin-polarised): 2.6 min on 16 vCPUs (Intel Xeon).", "r²SCAN single point with electric field gradients on a coarser k-mesh as a check (9 atoms, 1,344 k-points, spin-polarised): 2.6 min on 16 vCPUs (Intel Xeon).", "r²SCAN single point (9 atoms, 600 k-points, spin-polarised): 47 s on 16 vCPUs (AMD EPYC).", "Together these used 95 vCPU-minutes."]}}